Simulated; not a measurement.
{"formula": "La2MnPt4Ga3", "space_group": "P-4m2", "property": "relaxed structure and formation energy", "method": {"name": "r²SCAN", "program": "our DFT code", "known_error": "On magnetic metals in our tests, it missed measured formation enthalpies by 0.08 eV per atom and volumes by 2% on average. Its competing phases and elements may have used any of our builds. Put on one zero, their energies agreed within 0.13 meV per atom in nine of ten, but about one magnetic run in fifty ended in another state."}, "notes": ["A learned potential took the relaxation's first steps, and DFT finished it. No distortion of lower symmetry was looked for, except any that an order of spins or orbitals brings, so the crystal may be unstable against one.", "The values with spin–orbit coupling rest on a further run, with no atom moved and the spins started along c. All the others leave it out. In our tests on six compounds, our DFT code and VASP differed by 0.01 eV per atom on average in the coupling's effect on the formation energy.", "The hull is built from a list of measured and predicted phases of these elements, in the same method. Most of those were relaxed by a learned potential and then loosely by DFT, which in a few left the potential's cell as it was.", "In our tests the cohesive energies of 22 transition metals missed by 0.4 eV per atom on average, and a compound carries its elements' errors in proportion.", "The states at the Fermi level are averaged over about 0.1 eV.", "A label such as Pt1 counts that element's sites, in the structure's order.", "Our list of phases has no other structure of this formula, so none was compared.", "r²SCAN can give a metal moments that are too large, or that the real one lacks, and can choose the wrong order."], "structure": {"cell": {"a": 4.227, "c": 10.912}, "sites": [["La", "2g", 0, 0.5, 0.2503], ["Mn", "1a", 0, 0, 0], ["Pt", "1c", 0.5, 0.5, 0.5], ["Pt", "1d", 0, 0, 0.5], ["Pt", "2g", 0, 0.5, 0.8607], ["Ga", "1b", 0.5, 0.5, 0], ["Ga", "2g", 0, 0.5, 0.6289]], "relaxed_in": "r²SCAN", "before_relaxation": {"source": "a calculated one from the Alexandria database", "space_group": "P-4m2", "cell": {"a": 4.202, "c": 11.158}, "sites": [["La", "2g", 0, 0.5, 0.2479], ["Mn", "1a", 0, 0, 0], ["Pt", "1c", 0.5, 0.5, 0.5], ["Pt", "1d", 0, 0, 0.5], ["Pt", "2g", 0, 0.5, 0.8586], ["Ga", "1b", 0.5, 0.5, 0], ["Ga", "2g", 0, 0.5, 0.6305]]}}, "values": {"formation_energy_eV_per_atom": -1.011, "energy_above_hull_meV_per_atom": 25, "cohesive_energy_eV_per_atom": 5.24, "band_gap_eV": 0.0, "states_at_fermi_level_per_eV_per_atom": 0.64, "unenhanced_sommerfeld_coefficient_mJ_per_K2_per_mol_of_atoms": 1.5, "density_g_per_cm3": 11.26, "volume_Å3_per_atom": 19.5, "magnetic_order": "antiferromagnetic", "kind_of_order_is_decided_in_this_method": true, "net_moment_μB_per_formula_unit": 0.0, "formation_energy_with_spin_orbit_eV_per_atom": -0.996, "band_gap_with_spin_orbit_eV": 0.0, "states_at_fermi_level_with_spin_orbit_per_eV_per_atom": 0.63, "dimensions_of_bonding": 3, "is_polar": false, "nearest_neighbours_Å": {"Pt–Ga": 2.53, "Mn–Pt": 2.6, "La–Pt": 3.22}, "neighbours": {"La": "8 Pt (4 at 3.22 and 4 at 3.45 Å), 6 Ga (4 at 3.27 and 2 at 3.45 Å) and 2 Mn at 3.45 Å", "Mn": "4 Pt at 2.60 Å, 4 Ga at 2.99 Å and 4 La at 3.45 Å [distorted cuboctahedron]", "Pt1 and Pt2": "4 Ga at 2.54 Å, 4 Pt at 2.99 Å and 4 La at 3.45 Å [distorted cuboctahedron]", "Pt3": "3 Ga (1 at 2.53 and 2 at 2.60 Å), 2 Mn at 2.60 Å and 4 La at 3.22 Å", "Ga1": "4 Pt at 2.60 Å, 4 Mn at 2.99 Å and 4 La at 3.45 Å [distorted cuboctahedron]", "Ga2": "5 Pt (1 at 2.53 and 4 at 2.54 Å) and 4 La at 3.27 Å"}, "lowest_mixture_of_other_formulas": [{"formula": "La3Pt4Ga4", "space_group": "Immm", "share_of_atoms": 0.55, "formation_energy_eV_per_atom": -1.119, "structure_is_by_analogy": true}, {"formula": "LaPt2Ga2", "space_group": "P4/nmm", "share_of_atoms": 0.25, "formation_energy_eV_per_atom": -1.074, "structure_is_by_analogy": true}, {"formula": "MnPt", "space_group": "P4/mmm", "share_of_atoms": 0.2, "formation_energy_eV_per_atom": -0.76, "structure_is_from": "the Materials Project"}], "energy_above_that_mixture_meV_per_atom": 25}, "notes_on_the_results": {"notes": ["The formation energy is relative to double hcp La, antiferromagnetic δ-Mn (lower in r²SCAN than its usual form), fcc Pt and α-Ga."]}, "run_times": {"relaxation_and_ground_state": ["The learned potential PET-OMat, first guess at the structure, which DFT may not use (10 atoms): 16 s on 4 vCPUs (Intel Xeon).", "Our DFT code, r²SCAN single point, 4 runs (10 atoms, spin-polarised): from 22 s (64 k-points) to 53 s (432 k-points) on 4 vCPUs (AMD EPYC), summing to 2.5 min.", "Our DFT code, r²SCAN single point, 8 runs (spin-polarised): from 18 s (20 atoms, 128 k-points, light settings) to 55 s (40 atoms, 81 k-points, light settings) on 16 vCPUs (AMD EPYC), summing to 3.7 min.", "Our DFT code, r²SCAN relaxation, 4 runs (spin-polarised): from 34 s (10 atoms, 196 k-points, 6 steps) to 43 s (10 atoms, 486 k-points, 5 steps) on 16 vCPUs (AMD EPYC), summing to 2.5 min.", "Our DFT code, r²SCAN single point with band energies (20 atoms, 243 k-points, bands at 60 k-points, spin-polarised): 52 s on 16 vCPUs (AMD EPYC).", "Our DFT code, r²SCAN single point with density of states (20 atoms, 75 k-points, 600-point k-mesh for the density of states, spin-polarised): 29 s on 16 vCPUs (AMD EPYC).", "Our DFT code, r²SCAN+SOC single point with density of states (20 atoms, 75 k-points, 600-point k-mesh for the density of states): 75 s on 16 vCPUs (AMD EPYC).", "Together these used 2.5 vCPU-hours."]}}